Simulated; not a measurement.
{"formula": "InPuO4(OH)2", "space_group": "P-1", "property": "magnetic ground state among collinear orders", "method": {"name": "r²SCAN", "program": "dft", "known_error": "On compounds of Ce, Yb and the actinides in our tests, it told rightly whether a magnet has a net moment or is an antiferromagnet in 29 of 41, and gave moments to 30 of 43 that have no magnetic order."}, "notes": ["The moments are spins alone, and a site's is that within a sphere whose radius is about 0.4 of its atom's shortest bond.", "A label such as O2 counts that element's sites, in the structure's order.", "The values with spin–orbit coupling rest on a further run, with no atom moved and the spins started along c. All the others leave it out. A small change in an actinide's spin doesn't show that the coupling matters little.", "A partly filled 5f shell has several states in r²SCAN, and a calculation can end in one that is up to 0.1 eV per atom above the lowest, with another gap and another ranking of the magnetic orders.", "The moments on plutonium are the spins alone, without the orbital moment, which opposes the spin and is usually as large or larger. The real moments on plutonium, and their order, may be quite different, or they may vanish.", "r²SCAN puts the filled 5f levels of plutonium too high and the empty ones too low, so the real gap may be much wider than r²SCAN's, as it was by 1.5 to 2 eV in our tests of three dioxides.", "With spin–orbit coupling a gap in r²SCAN is usually too narrow, so it needn't be nearer the real one than the gap without."], "caution": "Some of these results are doubtful; see the notes after them.", "structure": {"cell": {"a": 5.045, "b": 5.172, "c": 5.661, "alpha": 62.98, "beta": 67.63, "gamma": 64.58}, "sites": [["In", "1a", 0, 0, 0], ["Pu", "1h", 0.5, 0.5, 0.5], ["O", "2i", 0.0808, 0.7575, 0.7566], ["O", "2i", 0.2665, 0.5808, 0.2688], ["O", "2i", 0.3993, 0.1394, 0.7311], ["H", "2i", 0.1044, 0.256, 0.2444]], "relaxed_in": "r²SCAN", "starting_structure": "a calculated one from the Alexandria database"}, "values": {"magnetic_order": "antiferromagnetic", "kind_of_order_is_decided_in_this_method": true, "net_moment_μB_per_formula_unit": 0.0, "site_moments_μB": {"Pu": [1.0, -1.0], "O2": [0.05, -0.05], "O3": [0.05, -0.05]}, "with_spin_orbit": {"sizes_of_spin_moments_μB": {"Pu": 0.93}}, "without_it_on_the_same_k_points": {"sizes_of_spin_moments_μB": {"Pu": 1.0}}, "list_of_orders": [{"order": "the ground state's order (spins opposed in none of the Pu–Pu pairs at 5.05 Å, none at 5.17 Å, all at 5.67 Å and all at 5.98 Å)", "energy_meV_per_magnetic_atom": -0.6}, {"order": "spins opposed in none of the Pu–Pu pairs at 5.05 Å, all at 5.17 Å, half at 5.67 Å and all at 5.98 Å", "energy_meV_per_magnetic_atom": -0.6}, {"order": "spins opposed in all of the Pu–Pu pairs at 5.05 Å, all at 5.17 Å, half at 5.67 Å and all at 5.98 Å", "energy_meV_per_magnetic_atom": -0.4}, {"order": "spins opposed in all of the Pu–Pu pairs at 5.05 Å, none at 5.17 Å, all at 5.67 Å and none at 5.98 Å", "energy_meV_per_magnetic_atom": -0.3}, {"order": "parallel spins", "energy_meV_per_magnetic_atom": 0}]}, "ground_state": {"method": "r²SCAN", "program": "dft", "energy_above_hull_meV_per_atom": 90}, "notes_on_the_results": {"notes": ["By their coarse meshes of k-points, the list's energies can be several meV off.", "The lowest orders that were compared lie within 1 meV per magnetic atom of each other, so in this method the crystal would order only below about 10 K, if at all, unless other pairs of spins couple more strongly.", "Spins are parallel out to 5.46 Å, and opposed in all of the Pu–Pu pairs at 5.67 Å and in all at 5.98 Å. The spins form alternating (001) layers, 4.9 Å apart.", "This is the lowest state found from nine collinear starts. The list's distances and energies, per Pu, are from rougher runs with fewer k-points, on the structure relaxed from parallel spins. With the full k-points, and relaxed only where that promised a gain, this state lies 0.6 meV per Pu below parallel spins. Relaxing this order promised next to no gain, so its structure is the one to which the parallel start relaxed. The list leaves out further states, from −0.3 up."]}}